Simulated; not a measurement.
{"formula": "V4Fe3Ru", "space_group": "P4/mmm", "property": "plasma frequency and Fermi velocity", "method": {"name": "r²SCAN", "program": "The DFT code and BoltzTraP2 26.3.1", "known_error": "In our tests on 28 metals, its plasma frequencies missed the measured ones by 13% in the median and were mostly too high, most of all in the magnets Fe and FeSn, at 1.7 and 2.6 times the measured."}, "notes": ["BoltzTraP2 interpolated the bands from 468 irreducible k-points. The sums over the Fermi surface are at 300 K, without spin–orbit coupling. The plasma frequency is Drude's, unscreened. All electrons are taken to have one mean free path λ, which isn't calculated. Correlations that make electrons heavier are left out.", "These are the figures of the magnetic order that is given, and can change much with that order.", "The remaining notes are on the crystal's structure and ground state.", "r²SCAN puts the magnetic metals Cr, Fe and Co too low in energy beside many of their compounds, so one that has been made can seem unstable, most of all where that element is among its competing phases.", "r²SCAN can give a metal moments that are too large, or that the real one lacks, and can choose the wrong order."], "structure": {"cell": {"a": 4.154, "c": 5.868}, "sites": [["V", "4i", 0, 0.5, 0.2461], ["Fe", "1a", 0, 0, 0], ["Fe", "1b", 0, 0, 0.5], ["Fe", "1c", 0.5, 0.5, 0], ["Ru", "1d", 0.5, 0.5, 0.5]], "relaxed_in": "r²SCAN", "starting_structure": "a calculated one from the Alexandria database"}, "values": {"plasma_frequency_eV": 4.09, "rms_fermi_velocity_1e5_m_per_s": 3.03, "resistivity_times_mean_free_path_1e-16_ohm_m2": 9.46, "lowest_plasma_frequency_eV": 4.02, "highest_plasma_frequency_eV": 4.23, "resistivity_times_mean_free_path_along_best_axis_1e-16_ohm_m2": 8.86, "resistivity_times_mean_free_path_along_worst_axis_1e-16_ohm_m2": 9.8, "spin_polarisation_of_current_percent": 27}, "ground_state": {"method": "r²SCAN", "program": "dft", "energy_above_hull_meV_per_atom": 117, "magnetic_order": "ferrimagnetic"}, "notes_on_the_results": {"notes": ["The plasma frequency is 4.02 eV in the ab plane and 4.23 along c, with a root mean square of 4.09.", "The resistivity times λ is 9.80 × 10⁻¹⁶ Ω m² in the ab plane and 8.86 along c, with a harmonic mean of 9.46.", "The mean plasma frequency is 3.26 eV for the majority spin and 2.47 eV for the minority spin, which add in squares. In these sums the two spins have 0.64 and 0.25 states per eV and atom, with root-mean-square velocities of 2.84 and 3.48 × 10⁵ m/s. With one relaxation time, the current's spin polarisation is 27%, in favour of the majority spin."]}, "run_times": {"this_property": ["r²SCAN single point with band energies, 5 runs (8 atoms, 864 k-points, spin-polarised): from 8 s (bands at 84 k-points) to 25 s (bands at 320 k-points) on 16 vCPUs, summing to 81 s.", "BoltzTraP2, band interpolation and Boltzmann transport, 3 runs (8 atoms, 17 bands): from 10 s (84 irreducible k-points) to 19 s (468 irreducible k-points) on 4 vCPUs (Intel Xeon), summing to 39 s.", "Together these used 24 vCPU-minutes."]}}